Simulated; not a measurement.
{"formula": "CuHg2GaS4", "space_group": "I-4", "property": "Seebeck coefficient against doping and temperature", "of": {"carriers": "electrons"}, "method": {"name": "Boltzmann equation at a constant relaxation time, on HSE06's bands with spin–orbit coupling, as our own script fitted them to its levels and r²SCAN's", "program": "The DFT code and BoltzTraP2 26.3.1", "known_error": "In our tests on five undoped semimetals at 300 K, it had the wrong sign in two, and missed the measured coefficients by 8 to 79 μV/K, while it gave another, Fe₂VAl, a false gap of about 1 eV. In later tests with the DFT code on ScAs and WSi₂, whose bands overlap by over 1 eV, it had the right signs, and missed their small coefficients by up to 7 μV/K. In our tests on 16 doped crystals with gaps under 1 eV in r²SCAN, it missed 66 measured coefficients by 20 μV/K in the median, and nine in ten by under 70."}, "notes": ["BoltzTraP2 interpolated the bands from 266 k-points that symmetry leaves distinct, and misses further points near the edges by about 1 meV.", "Each mass is that of one parabolic band with as many electrons and the same conductivity or Seebeck coefficient.", "The values without an axis are for grains of all orientations side by side.", "While one sign of carrier conducts, the coefficient depends on how the relaxation time changes with energy, and not on its length. The second set of values has scattering in proportion to the density of states, which in doped crystals missed measurements by more, nearly always falling short, and sometimes had the wrong sign.", "The highest power factor is sought among the dopings of 10¹⁷ to 10²¹ per cm³ that give the coefficient the carriers' own sign, and leave the Fermi level within 0.5 eV of the gap.", "Doping only moves the Fermi level in the static crystal's bands, which is crude at 10²¹ per cm³. Phonon drag and polarons are left out, and whether the crystal can be so doped or so heated isn't calculated.", "The remaining notes are on the crystal's structure and ground state.", "r²SCAN puts Cu's and Ag's filled d levels too high, so such a compound's gap is typically 0.6 to 1.1 eV too narrow, and can close."], "caution": "Some of these results are doubtful; see the notes after them.", "values": {"net_doping_per_cm3": [1e+18, 1e+19, 1e+20, 1e+21], "seebeck_coefficient_microvolt_per_K": {"300 K": [-223, -78, -23, null], "600 K": [-316, -142, -46, null], "900 K": [-372, -191, -69, null]}, "seebeck_coefficient_with_scattering_by_density_of_states_microvolt_per_K": {"300 K": [-171, -42, -4, null], "600 K": [-255, -87, -8, null], "900 K": [-307, -127, -16, null]}, "seebeck_coefficient_by_axis_microvolt_per_K": {"a": {"300 K": [-223, -78, -23, null], "600 K": [-316, -142, -47, null], "900 K": [-372, -191, -70, null]}, "c": {"300 K": [-223, -78, -23, null], "600 K": [-315, -141, -45, null], "900 K": [-371, -190, -68, null]}}, "conductivity_over_relaxation_time_1e18_per_ohm_m_s": {"300 K": [0.22, 1.9, 12, null], "600 K": [0.2, 1.8, 12, null], "900 K": [0.18, 1.7, 12, null]}, "conductivity_over_relaxation_time_by_axis_1e18_per_ohm_m_s": {"a": {"300 K": [0.23, 2.0, 13, null], "600 K": [0.2, 1.9, 13, null], "900 K": [0.19, 1.7, 12, null]}, "c": {"300 K": [0.21, 1.8, 11, null], "600 K": [0.18, 1.7, 11, null], "900 K": [0.17, 1.6, 11, null]}}, "undoped_seebeck_coefficient_microvolt_per_K": {"600 K": -584, "900 K": -372}, "undoped_seebeck_coefficient_with_scattering_by_density_of_states_microvolt_per_K": {"600 K": -785, "900 K": -507}, "undoped_seebeck_coefficient_by_axis_microvolt_per_K": {"a": {"600 K": -594, "900 K": -379}, "c": {"600 K": -562, "900 K": -357}}, "undoped_conductivity_over_relaxation_time_1e18_per_ohm_m_s": {"600 K": 0.00044, "900 K": 0.019}, "undoped_conductivity_over_relaxation_time_by_axis_1e18_per_ohm_m_s": {"a": {"600 K": 0.00045, "900 K": 0.02}, "c": {"600 K": 0.00042, "900 K": 0.018}}, "undoped_carriers_of_each_sign_per_cm3": {"600 K": 1900000000000000.0, "900 K": 9.3e+16}, "fermi_level_above_the_conduction_band_bottom_eV": {"300 K": [0.01, 0.13, 0.47, null], "600 K": [-0.05, 0.11, 0.46, null], "900 K": [-0.14, 0.07, 0.44, null]}, "conductivity_mass_in_electron_masses": {"300 K": [0.13, 0.15, 0.23, null], "600 K": [0.14, 0.16, 0.23, null], "900 K": [0.16, 0.17, 0.24, null]}, "seebeck_mass_in_electron_masses": {"300 K": [0.12, 0.13, 0.17, null], "600 K": [0.12, 0.13, 0.17, null], "900 K": [0.13, 0.14, 0.17, null]}, "highest_power_factor_over_relaxation_time_1e10_W_per_m_K2_s": {"300 K": 1.3, "600 K": 3.6, "900 K": 6.6}, "doping_at_that_power_factor_per_cm3": {"300 K": 4e+18, "600 K": 1e+19, "900 K": 2e+19}, "seebeck_coefficient_at_that_power_factor_microvolt_per_K": {"300 K": -133, "600 K": -132, "900 K": -133}, "gap_of_these_bands_eV": 0.97}, "structure": {"cell": {"a": 5.661, "c": 10.972}, "sites": [["Cu", "2a", 0, 0, 0], ["Hg", "2b", 0, 0, 0.5], ["Hg", "2c", 0, 0.5, 0.25], ["Ga", "2d", 0, 0.5, 0.75], ["S", "8g", 0.2075, 0.2506, 0.8758]], "relaxed_in": "r²SCAN", "starting_structure": "a calculated one from the Alexandria database"}, "ground_state": {"method": "r²SCAN", "program": "dft", "energy_above_hull_meV_per_atom": 17, "magnetic_order": "none"}, "notes_on_the_results": {"notes": ["The bands are r²SCAN's, corrected by a fit to HSE06's own levels at 38 k-points. Near the edges the fit misses a point that is left out of it by about 4 meV, on average.", "The bands have a gap of 0.97 eV, against a gap of 0.15 eV in r²SCAN with spin–orbit coupling. HSE06 was made self-consistent on a thin k-mesh, which can widen a narrow gap by about 0.05 eV.", "Within 0.3 eV of their bottom, the conduction bands have minima at Γ (one valley).", "The undoped values hang on the gap, and the coefficient above all on the assumption that electrons and holes have the same relaxation time. At 600 and 900 K they hold only for a perfect crystal, since a real one's defects can outnumber so few carriers. At 600 K the coefficient can be tens of μV/K off, since the sums count no state over 18 kT from the Fermi level. At 300 K the gap is too wide for the sums to give them.", "A null Seebeck coefficient at one doping is where the Fermi level would lie over 0.5 eV beyond the gap, which wasn't calculated."]}, "run_times": {"this_property": ["r²SCAN+SOC single point with band energies, 8 runs (8 atoms, 5×5×5 k-mesh): from 9 s (bands at 4 k-points) to 30 s (bands at 39 k-points) on 16 vCPUs, summing to 2.5 min.", "Gaussian-process model of a hybrid's correction to the bands, 3 runs: 1 to 2 s each on 4 vCPUs (AMD EPYC), summing to 4 s.", "HSE06+SOC single point with band energies, 2 runs (8 atoms, 3×3×3 k-mesh, light settings): 1.9 min (bands at 14 k-points) and 2.3 min (bands at 18 k-points) on 16 vCPUs (AMD EPYC).", "BoltzTraP2, band interpolation and Boltzmann transport (8 atoms, 8 bands, 266 irreducible k-points): 15 s on 4 vCPUs (AMD EPYC).", "BoltzTraP2, band interpolation and search for valleys (8 atoms, 8 bands, 266 irreducible k-points): 14 s on 4 vCPUs (AMD EPYC).", "Together these used 1.8 vCPU-hours."]}}